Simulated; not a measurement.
{"material": "amorphous CaSiO₃ on 4H-SiC", "family": "amorphous insulators on GaN and silicon carbide", "design": {"channel": "4H-SiC", "host": "Si", "guest": "Ca", "share": 0.5, "nitrogen": 0}, "what": "one periodic stack of amorphous CaSiO₃ and 4H-SiC(0001), with two interfaces", "formula": "Ca21C120H24O75Si141", "method": "Quenched from the melt with the learned potential PET-MAD, and partly relaxed in r²SCAN with the channel's inner planes held. The barriers use this stack's line-up, HSE06 edges for the channel, and dielectric-dependent PBE0 edges for the vibrating glass. The channel is two mirrored halves, whose backs are capped with hydrogen and face each other across a gap.", "check_against_measurements": {"summary": "Barriers for holes were compared with 18 photoemission values from three groups, mostly of simple oxides on GaN. A change of insulator within one group's values was 0.63 eV off, against 1.03 eV for predicting no change, but among the metal oxides alone it was hardly better than predicting no change. Barriers for electrons failed the same check (1.6 eV off, no better than no change), and oxynitrides, the interface's own dipole and the other properties are unchecked.", "properties": {"barrier for holes": {"bar": "missed, with an error in a change of 0.63 eV, where 0.5 was allowed and predicting no change gives 1.03", "least_change_taken_as_resolved": "0.65 eV"}}, "failed": {"barrier for electrons": "an error in a change of 1.63 eV, against a bar of 0.50 and 1.60 for predicting no change"}}, "known_limit": "Against 12 measured cases on GaN and SiC, ten of this method's conduction edges were within about 0.8 eV, as often high as low. MgO's was about 3 eV too low, and that of an oxide of Al and Ti 1.5 eV too high. So a change in the barrier for electrons between insulators was no better than predicting none.", "caveats": ["By our own rule, a cell is partly crystallised if its cations' strongest Bragg peak is over half a perfect crystal's. Glassy ones have 0.15 to 0.4 of it, and some lie between.", "The hybrid's gaps of these glasses can miss those of real films by about 2 eV either way. Silica's is 9.9 eV against a measured 8.9 (Afanas'ev and Stesmans, 2000), and MgO's barriers on GaN are 2.3 eV for holes and 0.1 for electrons, against a measured 1.2 and 2.8 (Supardan and colleagues, 2019)."], "against_photoemission": "This very pair wasn't compared. In the check's SiO₂ on 4H-SiC, the insulator's conduction edge over the channel's valence edge is 0.13 eV above one group's measured value, and the barrier for holes is 0.88 eV above one group's measured value. This design may miss by another amount.", "quench_ps": 13.8, "partly_crystallised": false, "strongest_bragg_peak_of_the_cations": 0.208, "barriers_ev": {"electrons": 1.608, "holes": 2.596}, "r2scan_gap_at_one_k_point_ev": 2.21, "largest_force_left_ev_angstrom": 0.053, "structure_from_learned_potential": {"lattice_angstrom": [[9.228, 5.328, 0.0], [-9.228, 5.328, 0.0], [0.0, 0.0, 46.79]], "sites_fractional": [["Si", 0.9962, 0.4967, 0.5878], ["Si", 0.1643, 0.8304, 0.5845], ["Si", 0.9985, 0.0012, 0.5851], ["Si", 0.165, 0.3341, 0.5846], ["Si", 0.3354, 0.6718, 0.5871], ["Si", 0.3318, 0.1656, 0.5844], ["Si", 0.4968, 0.4981, 0.5872], ["Si", 0.6681, 0.8357, 0.587], ["Si", 0.4979, 0.9982, 0.5855], ["Si", 0.6628, 0.332, 0.5874], ["Si", 0.8302, 0.6632, 0.5875], ["Si", 0.8327, 0.1656, 0.5843], ["C", 0.1639, 0.6638, 0.5729], ["C", 0.3321, 0.999, 0.5714], ["C", 0.1665, 0.1672, 0.5718], ["C", 0.3322, 0.5013, 0.5733], ["C", 0.5009, 0.8349, 0.5723], ["C", 0.4975, 0.3328, 0.5727], ["C", 0.6647, 0.665, 0.5737], ["C", 0.8337, 0.0004, 0.5715], ["C", 0.6651, 0.1652, 0.5731], ["C", 0.8313, 0.4986, 0.5732], ["C", 0.9969, 0.8323, 0.5734], ["C", 0.9986, 0.3332, 0.5718], ["Si", 0.166, 0.6657, 0.5324], ["Si", 0.3334, 0.9997, 0.5314], ["Si", 0.1666, 0.1669, 0.5315], ["Si", 0.3334, 0.5005, 0.5324], ["Si", 0.5002, 0.8337, 0.5322], ["Si", 0.4999, 0.3337, 0.5322], ["Si", 0.6661, 0.6659, 0.5328], ["Si", 0.8332, 0.9999, 0.5316], ["Si", 0.6663, 0.1663, 0.5322], ["Si", 0.833, 0.4999, 0.5327], ["Si", 0.9988, 0.8327, 0.5322], ["Si", 0.9997, 0.3337, 0.5317], ["C", 0.1667, 0.5, 0.5185], ["C", 0.3333, 0.8333, 0.5185], ["C", 0.1667, 1.0, 0.5185], ["C", 0.3333, 0.3333, 0.5185], ["C", 0.5, 0.6667, 0.5185], ["C", 0.5, 0.1667, 0.5185], ["C", 0.6667, 0.5, 0.5185], ["C", 0.8333, 0.8333, 0.5185], ["C", 0.6667, 1.0, 0.5185], ["C", 0.8333, 0.3333, 0.5185], ["C", 0.0, 0.6667, 0.5185], ["C", 0.0, 0.1667, 0.5185], ["Si", 0.1667, 0.5, 0.4781], ["Si", 0.3333, 0.8333, 0.4781], ["Si", 0.1667, 1.0, 0.4781], ["Si", 0.3333, 0.3333, 0.4781], ["Si", 0.5, 0.6667, 0.4781], ["Si", 0.5, 0.1667, 0.4781], ["Si", 0.6667, 0.5, 0.4781], ["Si", 0.8333, 0.8333, 0.4781], ["Si", 0.6667, 1.0, 0.4781], ["Si", 0.8333, 0.3333, 0.4781], ["Si", 0.0, 0.6667, 0.4781], ["Si", 0.0, 0.1667, 0.4781], ["C", 0.1667, 0.6667, 0.4646], ["C", 0.3333, 0.0, 0.4646], ["C", 0.1667, 0.1667, 0.4646], ["C", 0.3333, 0.5, 0.4646], ["C", 0.5, 0.8333, 0.4646], ["C", 0.5, 0.3333, 0.4646], ["C", 0.6667, 0.6667, 0.4646], ["C", 0.8333, 0.0, 0.4646], ["C", 0.6667, 0.1667, 0.4646], ["C", 0.8333, 0.5, 0.4646], ["C", 0.0, 0.8333, 0.4646], ["C", 0.0, 0.3333, 0.4646], ["Si", 0.1667, 0.6667, 0.4242], ["Si", 0.3333, 0.0, 0.4242], ["Si", 0.1667, 0.1667, 0.4242], ["Si", 0.3333, 0.5, 0.4242], ["Si", 0.5, 0.8333, 0.4242], ["Si", 0.5, 0.3333, 0.4242], ["Si", 0.6667, 0.6667, 0.4242], ["Si", 0.8333, 0.0, 0.4242], ["Si", 0.6667, 0.1667, 0.4242], ["Si", 0.8333, 0.5, 0.4242], ["Si", 0.0, 0.8333, 0.4242], ["Si", 0.0, 0.3333, 0.4242], ["C", 1.0, 0.5, 0.4109], ["C", 0.1667, 0.8333, 0.4109], ["C", 0.0, 0.0, 0.4109], ["C", 0.1667, 0.3333, 0.4109], ["C", 0.3333, 0.6667, 0.4109], ["C", 0.3333, 0.1667, 0.4109], ["C", 0.5, 0.5, 0.4109], ["C", 0.6667, 0.8333, 0.4109], ["C", 0.5, 1.0, 0.4109], ["C", 0.6667, 0.3333, 0.4109], ["C", 0.8333, 0.6667, 0.4109], ["C", 0.8333, 0.1667, 0.4109], ["Si", 1.0, 0.5, 0.3704], ["Si", 0.1667, 0.8333, 0.3704], ["Si", 0.0, 0.0, 0.3704], ["Si", 0.1667, 0.3333, 0.3704], ["Si", 0.3333, 0.6667, 0.3704], ["Si", 0.3333, 0.1667, 0.3704], ["Si", 0.5, 0.5, 0.3704], ["Si", 0.6667, 0.8333, 0.3704], ["Si", 0.5, 1.0, 0.3704], ["Si", 0.6667, 0.3333, 0.3704], ["Si", 0.8333, 0.6667, 0.3704], ["Si", 0.8333, 0.1667, 0.3704], ["C", 0.1667, 0.6667, 0.357], ["C", 0.3333, 0.0, 0.357], ["C", 0.1667, 0.1667, 0.357], ["C", 0.3333, 0.5, 0.357], ["C", 0.5, 0.8333, 0.357], ["C", 0.5, 0.3333, 0.357], ["C", 0.6667, 0.6667, 0.357], ["C", 0.8333, 0.0, 0.357], ["C", 0.6667, 0.1667, 0.357], ["C", 0.8333, 0.5, 0.357], ["C", 0.0, 0.8333, 0.357], ["C", 0.0, 0.3333, 0.357], ["H", 0.1667, 0.6667, 0.3341], ["H", 0.3333, 0.0, 0.3341], ["H", 0.1667, 0.1667, 0.3341], ["H", 0.3333, 0.5, 0.3341], ["H", 0.5, 0.8333, 0.3341], ["H", 0.5, 0.3333, 0.3341], ["H", 0.6667, 0.6667, 0.3341], ["H", 0.8333, 0.0, 0.3341], ["H", 0.6667, 0.1667, 0.3341], ["H", 0.8333, 0.5, 0.3341], ["H", 0.0, 0.8333, 0.3341], ["H", 0.0, 0.3333, 0.3341], ["Si", 0.9962, 0.5031, 0.0009], ["Si", 0.1671, 0.8371, 0.998], ["Si", 0.0009, 0.0009, 0.9979], ["Si", 0.1642, 0.3343, 0.9985], ["Si", 0.3374, 0.6687, 0.0006], ["Si", 0.3433, 0.1712, 0.9987], ["Si", 0.4996, 0.5042, 0.0013], ["Si", 0.659, 0.8273, 0.0008], ["Si", 0.5022, 0.9987, 0.0006], ["Si", 0.668, 0.3417, 0.0027], ["Si", 0.8336, 0.6724, 0.0024], ["Si", 0.8281, 0.168, 0.999], ["C", 0.1675, 0.6686, 0.0121], ["C", 0.3352, 0.0019, 0.0124], ["C", 0.171, 0.1691, 0.0111], ["C", 0.3304, 0.4993, 0.0137], ["C", 0.4988, 0.8338, 0.015], ["C", 0.5004, 0.3373, 0.0138], ["C", 0.6662, 0.6673, 0.0151], ["C", 0.8308, 0.0003, 0.0117], ["C", 0.6651, 0.1712, 0.0136], ["C", 0.8333, 0.5042, 0.0151], ["C", 0.002, 0.8369, 0.0135], ["C", 0.9973, 0.3341, 0.0123], ["Si", 0.167, 0.6673, 0.0533], ["Si", 0.3332, 0.0002, 0.0533], ["Si", 0.1677, 0.167, 0.0528], ["Si", 0.3323, 0.4995, 0.0539], ["Si", 0.4997, 0.8333, 0.0545], ["Si", 0.4995, 0.3336, 0.0543], ["Si", 0.6667, 0.667, 0.0547], ["Si", 0.833, 0.0, 0.053], ["Si", 0.6664, 0.1673, 0.0541], ["Si", 0.8333, 0.5006, 0.0549], ["Si", 0.0008, 0.8345, 0.0537], ["Si", 0.9997, 0.3332, 0.0534], ["C", 0.1667, 0.5, 0.0671], ["C", 0.3333, 0.8333, 0.0671], ["C", 0.1667, 1.0, 0.0671], ["C", 0.3333, 0.3333, 0.0671], ["C", 0.5, 0.6667, 0.0671], ["C", 0.5, 0.1667, 0.0671], ["C", 0.6667, 0.5, 0.0671], ["C", 0.8333, 0.8333, 0.0671], ["C", 0.6667, 1.0, 0.0671], ["C", 0.8333, 0.3333, 0.0671], ["C", 0.0, 0.6667, 0.0671], ["C", 0.0, 0.1667, 0.0671], ["Si", 0.1667, 0.5, 0.1076], ["Si", 0.3333, 0.8333, 0.1076], ["Si", 0.1667, 1.0, 0.1076], ["Si", 0.3333, 0.3333, 0.1076], ["Si", 0.5, 0.6667, 0.1076], ["Si", 0.5, 0.1667, 0.1076], ["Si", 0.6667, 0.5, 0.1076], ["Si", 0.8333, 0.8333, 0.1076], ["Si", 0.6667, 1.0, 0.1076], ["Si", 0.8333, 0.3333, 0.1076], ["Si", 0.0, 0.6667, 0.1076], ["Si", 0.0, 0.1667, 0.1076], ["C", 0.1667, 0.6667, 0.1211], ["C", 0.3333, 0.0, 0.1211], ["C", 0.1667, 0.1667, 0.1211], ["C", 0.3333, 0.5, 0.1211], ["C", 0.5, 0.8333, 0.1211], ["C", 0.5, 0.3333, 0.1211], ["C", 0.6667, 0.6667, 0.1211], ["C", 0.8333, 0.0, 0.1211], ["C", 0.6667, 0.1667, 0.1211], ["C", 0.8333, 0.5, 0.1211], ["C", 0.0, 0.8333, 0.1211], ["C", 0.0, 0.3333, 0.1211], ["Si", 0.1667, 0.6667, 0.1614], ["Si", 0.3333, 0.0, 0.1614], ["Si", 0.1667, 0.1667, 0.1614], ["Si", 0.3333, 0.5, 0.1614], ["Si", 0.5, 0.8333, 0.1614], ["Si", 0.5, 0.3333, 0.1614], ["Si", 0.6667, 0.6667, 0.1614], ["Si", 0.8333, 0.0, 0.1614], ["Si", 0.6667, 0.1667, 0.1614], ["Si", 0.8333, 0.5, 0.1614], ["Si", 0.0, 0.8333, 0.1614], ["Si", 0.0, 0.3333, 0.1614], ["C", 1.0, 0.5, 0.1748], ["C", 0.1667, 0.8333, 0.1748], ["C", 0.0, 0.0, 0.1748], ["C", 0.1667, 0.3333, 0.1748], ["C", 0.3333, 0.6667, 0.1748], ["C", 0.3333, 0.1667, 0.1748], ["C", 0.5, 0.5, 0.1748], ["C", 0.6667, 0.8333, 0.1748], ["C", 0.5, 1.0, 0.1748], ["C", 0.6667, 0.3333, 0.1748], ["C", 0.8333, 0.6667, 0.1748], ["C", 0.8333, 0.1667, 0.1748], ["Si", 1.0, 0.5, 0.2152], ["Si", 0.1667, 0.8333, 0.2152], ["Si", 0.0, 0.0, 0.2152], ["Si", 0.1667, 0.3333, 0.2152], ["Si", 0.3333, 0.6667, 0.2152], ["Si", 0.3333, 0.1667, 0.2152], ["Si", 0.5, 0.5, 0.2152], ["Si", 0.6667, 0.8333, 0.2152], ["Si", 0.5, 1.0, 0.2152], ["Si", 0.6667, 0.3333, 0.2152], ["Si", 0.8333, 0.6667, 0.2152], ["Si", 0.8333, 0.1667, 0.2152], ["C", 0.1667, 0.6667, 0.2287], ["C", 0.3333, 0.0, 0.2287], ["C", 0.1667, 0.1667, 0.2287], ["C", 0.3333, 0.5, 0.2287], ["C", 0.5, 0.8333, 0.2287], ["C", 0.5, 0.3333, 0.2287], ["C", 0.6667, 0.6667, 0.2287], ["C", 0.8333, 0.0, 0.2287], ["C", 0.6667, 0.1667, 0.2287], ["C", 0.8333, 0.5, 0.2287], ["C", 0.0, 0.8333, 0.2287], ["C", 0.0, 0.3333, 0.2287], ["H", 0.1667, 0.6667, 0.2516], ["H", 0.3333, 0.0, 0.2516], ["H", 0.1667, 0.1667, 0.2516], ["H", 0.3333, 0.5, 0.2516], ["H", 0.5, 0.8333, 0.2516], ["H", 0.5, 0.3333, 0.2516], ["H", 0.6667, 0.6667, 0.2516], ["H", 0.8333, 0.0, 0.2516], ["H", 0.6667, 0.1667, 0.2516], ["H", 0.8333, 0.5, 0.2516], ["H", 0.0, 0.8333, 0.2516], ["H", 0.0, 0.3333, 0.2516], ["Ca", 0.5427, 0.2457, 0.8742], ["Si", 0.6218, 0.033, 0.7065], ["O", 0.6276, 0.789, 0.9671], ["Si", 0.9958, 0.1677, 0.6326], ["O", 0.7531, 0.6696, 0.7799], ["O", 0.3322, 0.5078, 0.927], ["O", 0.0152, 0.1813, 0.6662], ["O", 0.0706, 0.4419, 0.9177], ["Si", 0.4917, 0.5046, 0.6567], ["Si", 0.8324, 0.1994, 0.8531], ["O", 0.3826, 0.5545, 0.6685], ["O", 0.4684, 0.1543, 0.8014], ["O", 0.2275, 0.7099, 0.8114], ["O", 0.6547, 0.6403, 0.6641], ["O", 0.5121, 0.8577, 0.8097], ["O", 0.6802, 0.8517, 0.6206], ["Ca", 0.8063, 0.8631, 0.9349], ["O", 0.8527, 0.17, 0.6204], ["O", 0.2139, 0.0513, 0.7645], ["O", 0.3839, 0.8275, 0.9084], ["Ca", 0.5662, 0.564, 0.8168], ["O", 0.5286, 0.2468, 0.748], ["O", 0.9838, 0.6313, 0.8434], ["Si", 0.4796, 0.633, 0.9467], ["Si", 0.8347, 0.5274, 0.9511], ["O", 0.7964, 0.0214, 0.7945], ["O", 0.1569, 0.243, 0.9104], ["O", 0.4739, 0.3806, 0.8491], ["O", 0.7005, 0.0321, 0.8469], ["O", 0.5787, 0.6886, 0.9175], ["Si", 0.9469, 0.1869, 0.7953], ["O", 0.8368, 0.6629, 0.6224], ["Si", 0.0472, 0.1285, 0.8852], ["O", 0.3206, 0.1394, 0.6203], ["Si", 0.1539, 0.999, 0.7328], ["Ca", 0.7982, 0.3217, 0.6511], ["O", 0.6747, 0.3779, 0.9655], ["O", 0.9842, 0.8756, 0.7342], ["O", 0.6925, 0.2061, 0.6982], ["O", 0.247, 0.9233, 0.7203], ["O", 0.4597, 0.9236, 0.6915], ["Ca", 0.5397, 0.8042, 0.6561], ["O", 0.7718, 0.2954, 0.8659], ["O", 0.8392, 0.5391, 0.9182], ["O", 0.365, 0.8779, 0.8548], ["O", 0.1482, 0.3307, 0.9638], ["Si", 0.3221, 0.9933, 0.631], ["O", 0.8035, 0.1697, 0.9645], ["Ca", 0.9779, 0.6812, 0.7084], ["O", 0.9773, 0.6286, 0.7854], ["Si", 0.5304, 0.2752, 0.9411], ["O", 0.0793, 0.1561, 0.7983], ["O", 0.1453, 0.3138, 0.6204], ["O", 0.1808, 0.8482, 0.6197], ["O", 0.1712, 0.8426, 0.9637], ["Si", 0.0697, 0.7075, 0.8148], ["O", 0.3404, 0.0489, 0.8928], ["O", 0.1305, 0.781, 0.894], ["Ca", 0.1841, 0.5473, 0.6514], ["Si", 0.3705, 0.7632, 0.8318], ["Ca", 0.5726, 0.8492, 0.8853], ["O", 0.9673, 0.5125, 0.9662], ["O", 0.1302, 0.11, 0.8589], ["Si", 0.8104, 0.5606, 0.7729], ["O", 0.8168, 0.5242, 0.6739], ["O", 0.3457, 0.6866, 0.6211], ["O", 0.0036, 0.0283, 0.6203], ["O", 0.0026, 0.9946, 0.9638], ["O", 0.5042, 0.353, 0.9155], ["O", 0.9204, 0.2637, 0.823], ["O", 0.4715, 0.997, 0.6216], ["O", 0.9703, 0.9695, 0.9005], ["O", 0.422, 0.3682, 0.7849], ["Ca", 0.429, 0.4789, 0.8859], ["O", 0.5236, 0.994, 0.9663], ["Ca", 0.4082, 0.9896, 0.7669], ["Si", 0.6589, 0.0799, 0.9434], ["O", 0.9937, 0.483, 0.6223], ["Ca", 0.9486, 0.8976, 0.7841], ["Ca", 0.2793, 0.172, 0.8224], ["O", 0.1695, 0.1332, 0.7138], ["Si", 0.3042, 0.8852, 0.8874], ["O", 0.498, 0.5119, 0.9666], ["Ca", 0.243, 0.1931, 0.6666], ["Ca", 0.176, 0.0128, 0.9307], ["Si", 0.2927, 0.8809, 0.6897], ["Ca", 0.211, 0.2694, 0.7585], ["O", 0.406, 0.6533, 0.8488], ["O", 0.3578, 0.6681, 0.9657], ["O", 0.9408, 0.1893, 0.8761], ["Si", 0.8156, 0.6595, 0.6568], ["O", 0.9328, 0.8025, 0.6734], ["O", 0.9696, 0.2708, 0.7657], ["O", 0.2978, 0.998, 0.6656], ["O", 0.6051, 0.1852, 0.9285], ["O", 0.7214, 0.8063, 0.8321], ["Si", 0.6831, 0.923, 0.82], ["Ca", 0.9593, 0.5044, 0.8831], ["Ca", 0.0058, 0.8499, 0.8616], ["O", 0.8165, 0.5112, 0.74], ["O", 0.8284, 0.6614, 0.967], ["Ca", 0.6232, 0.3778, 0.7059], ["O", 0.6974, 0.4069, 0.7895], ["O", 0.6029, 0.0242, 0.7409], ["Si", 0.5237, 0.294, 0.7808], ["O", 0.6525, 0.3221, 0.6212], ["O", 0.7066, 0.9602, 0.6925], ["O", 0.4654, 0.3609, 0.6734], ["O", 0.483, 0.4828, 0.6219], ["O", 0.1839, 0.715, 0.6838], ["Ca", 0.1907, 0.6794, 0.9348], ["Si", 0.1651, 0.3771, 0.9299], ["Ca", 0.7661, 0.2641, 0.7495], ["O", 0.3877, 0.1865, 0.9632], ["O", 0.0973, 0.8729, 0.816], ["O", 0.7001, 0.9985, 0.9207], ["Ca", 0.9141, 0.9757, 0.6949]]}, "structure_after_r2scan": {"lattice_angstrom": [[9.228, 5.328, 0.0], [-9.228, 5.328, 0.0], [0.0, 0.0, 46.79]], "sites_fractional": [["Si", 0.9974, 0.4966, 0.5873], ["Si", 0.1646, 0.8302, 0.5842], ["Si", 0.9987, 0.0006, 0.5847], ["Si", 0.1654, 0.333, 0.5844], ["Si", 0.336, 0.6709, 0.5868], ["Si", 0.3322, 0.1656, 0.584], ["Si", 0.4978, 0.4974, 0.5868], ["Si", 0.6685, 0.8351, 0.5866], ["Si", 0.4985, 0.9979, 0.5851], ["Si", 0.664, 0.332, 0.587], ["Si", 0.8312, 0.6632, 0.5871], ["Si", 0.8334, 0.165, 0.5841], ["C", 0.1649, 0.664, 0.5728], ["C", 0.3325, 0.9989, 0.5712], ["C", 0.167, 0.1666, 0.5717], ["C", 0.3328, 0.5005, 0.5732], ["C", 0.5011, 0.8344, 0.5722], ["C", 0.4981, 0.3324, 0.5725], ["C", 0.6653, 0.6645, 0.5736], ["C", 0.8338, 0.9998, 0.5713], ["C", 0.6659, 0.165, 0.573], ["C", 0.8323, 0.4988, 0.573], ["C", 0.9975, 0.8321, 0.5732], ["C", 0.9992, 0.3327, 0.5717], ["Si", 0.1661, 0.6657, 0.5323], ["Si", 0.3335, 0.9997, 0.5313], ["Si", 0.1668, 0.1668, 0.5315], ["Si", 0.3333, 0.5003, 0.5324], ["Si", 0.5002, 0.8336, 0.5321], ["Si", 0.4999, 0.3336, 0.5321], ["Si", 0.6662, 0.6658, 0.5327], ["Si", 0.8332, 0.9998, 0.5316], ["Si", 0.6666, 0.1661, 0.5321], ["Si", 0.8331, 0.4998, 0.5326], ["Si", 0.9989, 0.8327, 0.5321], ["Si", 0.9998, 0.3336, 0.5317], ["C", 0.1667, 0.5, 0.5185], ["C", 0.3333, 0.8333, 0.5185], ["C", 0.1667, 1.0, 0.5185], ["C", 0.3333, 0.3333, 0.5185], ["C", 0.5, 0.6667, 0.5185], ["C", 0.5, 0.1667, 0.5185], ["C", 0.6667, 0.5, 0.5185], ["C", 0.8333, 0.8333, 0.5185], ["C", 0.6667, 1.0, 0.5185], ["C", 0.8333, 0.3333, 0.5185], ["C", 0.0, 0.6667, 0.5185], ["C", 0.0, 0.1667, 0.5185], ["Si", 0.1667, 0.5, 0.4781], ["Si", 0.3333, 0.8333, 0.4781], ["Si", 0.1667, 1.0, 0.4781], ["Si", 0.3333, 0.3333, 0.4781], ["Si", 0.5, 0.6667, 0.4781], ["Si", 0.5, 0.1667, 0.4781], ["Si", 0.6667, 0.5, 0.4781], ["Si", 0.8333, 0.8333, 0.4781], ["Si", 0.6667, 1.0, 0.4781], ["Si", 0.8333, 0.3333, 0.4781], ["Si", 0.0, 0.6667, 0.4781], ["Si", 0.0, 0.1667, 0.4781], ["C", 0.1667, 0.6667, 0.4646], ["C", 0.3333, 0.0, 0.4646], ["C", 0.1667, 0.1667, 0.4646], ["C", 0.3333, 0.5, 0.4646], ["C", 0.5, 0.8333, 0.4646], ["C", 0.5, 0.3333, 0.4646], ["C", 0.6667, 0.6667, 0.4646], ["C", 0.8333, 0.0, 0.4646], ["C", 0.6667, 0.1667, 0.4646], ["C", 0.8333, 0.5, 0.4646], ["C", 0.0, 0.8333, 0.4646], ["C", 0.0, 0.3333, 0.4646], ["Si", 0.1667, 0.6667, 0.4242], ["Si", 0.3333, 0.0, 0.4242], ["Si", 0.1667, 0.1667, 0.4242], ["Si", 0.3333, 0.5, 0.4242], ["Si", 0.5, 0.8333, 0.4242], ["Si", 0.5, 0.3333, 0.4242], ["Si", 0.6667, 0.6667, 0.4242], ["Si", 0.8333, 0.0, 0.4242], ["Si", 0.6667, 0.1667, 0.4242], ["Si", 0.8333, 0.5, 0.4242], ["Si", 0.0, 0.8333, 0.4242], ["Si", 0.0, 0.3333, 0.4242], ["C", 1.0, 0.5, 0.4109], ["C", 0.1667, 0.8333, 0.4109], ["C", 0.0, 0.0, 0.4109], ["C", 0.1667, 0.3333, 0.4109], ["C", 0.3333, 0.6667, 0.4109], ["C", 0.3333, 0.1667, 0.4109], ["C", 0.5, 0.5, 0.4109], ["C", 0.6667, 0.8333, 0.4109], ["C", 0.5, 1.0, 0.4109], ["C", 0.6667, 0.3333, 0.4109], ["C", 0.8333, 0.6667, 0.4109], ["C", 0.8333, 0.1667, 0.4109], ["Si", 1.0, 0.5, 0.3704], ["Si", 0.1667, 0.8333, 0.3704], ["Si", 0.0, 0.0, 0.3704], ["Si", 0.1667, 0.3333, 0.3704], ["Si", 0.3333, 0.6667, 0.3704], ["Si", 0.3333, 0.1667, 0.3704], ["Si", 0.5, 0.5, 0.3704], ["Si", 0.6667, 0.8333, 0.3704], ["Si", 0.5, 1.0, 0.3704], ["Si", 0.6667, 0.3333, 0.3704], ["Si", 0.8333, 0.6667, 0.3704], ["Si", 0.8333, 0.1667, 0.3704], ["C", 0.1667, 0.6667, 0.357], ["C", 0.3333, 0.0, 0.357], ["C", 0.1667, 0.1667, 0.357], ["C", 0.3333, 0.5, 0.357], ["C", 0.5, 0.8333, 0.357], ["C", 0.5, 0.3333, 0.357], ["C", 0.6667, 0.6667, 0.357], ["C", 0.8333, 0.0, 0.357], ["C", 0.6667, 0.1667, 0.357], ["C", 0.8333, 0.5, 0.357], ["C", 0.0, 0.8333, 0.357], ["C", 0.0, 0.3333, 0.357], ["H", 0.1667, 0.6667, 0.3341], ["H", 0.3333, 0.0, 0.3341], ["H", 0.1667, 0.1667, 0.3341], ["H", 0.3333, 0.5, 0.3341], ["H", 0.5, 0.8333, 0.3341], ["H", 0.5, 0.3333, 0.3341], ["H", 0.6667, 0.6667, 0.3341], ["H", 0.8333, 0.0, 0.3341], ["H", 0.6667, 0.1667, 0.3341], ["H", 0.8333, 0.5, 0.3341], ["H", 0.0, 0.8333, 0.3341], ["H", 0.0, 0.3333, 0.3341], ["Si", 0.9969, 0.5015, 0.0008], ["Si", 0.1678, 0.8356, 0.9977], ["Si", 0.0017, 0.9998, 0.9977], ["Si", 0.1655, 0.333, 0.9984], ["Si", 0.338, 0.6669, 0.0004], ["Si", 0.3434, 0.1694, 0.9991], ["Si", 0.5002, 0.5024, 0.0014], ["Si", 0.6598, 0.8262, 0.0007], ["Si", 0.5027, 0.9972, 0.0006], ["Si", 0.6683, 0.3393, 0.0029], ["Si", 0.8339, 0.6704, 0.002], ["Si", 0.8289, 0.1671, 0.999], ["C", 0.1682, 0.6672, 0.0119], ["C", 0.3357, 0.0003, 0.0124], ["C", 0.1714, 0.168, 0.0111], ["C", 0.3311, 0.4979, 0.0137], ["C", 0.4993, 0.8324, 0.0149], ["C", 0.5011, 0.3359, 0.0139], ["C", 0.6672, 0.6661, 0.0149], ["C", 0.8316, 0.9995, 0.0115], ["C", 0.6657, 0.1697, 0.0137], ["C", 0.8338, 0.5027, 0.015], ["C", 0.0021, 0.8353, 0.0132], ["C", 0.9984, 0.3331, 0.0121], ["Si", 0.1672, 0.667, 0.0532], ["Si", 0.3332, 0.9997, 0.0533], ["Si", 0.1678, 0.1667, 0.0528], ["Si", 0.3324, 0.4992, 0.0538], ["Si", 0.4997, 0.833, 0.0544], ["Si", 0.4996, 0.3335, 0.0543], ["Si", 0.6669, 0.6668, 0.0545], ["Si", 0.833, 0.9996, 0.0529], ["Si", 0.6664, 0.167, 0.0541], ["Si", 0.8334, 0.5004, 0.0548], ["Si", 0.0007, 0.834, 0.0535], ["Si", 0.9998, 0.3331, 0.0533], ["C", 0.1667, 0.5, 0.0671], ["C", 0.3333, 0.8333, 0.0671], ["C", 0.1667, 1.0, 0.0671], ["C", 0.3333, 0.3333, 0.0671], ["C", 0.5, 0.6667, 0.0671], ["C", 0.5, 0.1667, 0.0671], ["C", 0.6667, 0.5, 0.0671], ["C", 0.8333, 0.8333, 0.0671], ["C", 0.6667, 1.0, 0.0671], ["C", 0.8333, 0.3333, 0.0671], ["C", 0.0, 0.6667, 0.0671], ["C", 0.0, 0.1667, 0.0671], ["Si", 0.1667, 0.5, 0.1076], ["Si", 0.3333, 0.8333, 0.1076], ["Si", 0.1667, 1.0, 0.1076], ["Si", 0.3333, 0.3333, 0.1076], ["Si", 0.5, 0.6667, 0.1076], ["Si", 0.5, 0.1667, 0.1076], ["Si", 0.6667, 0.5, 0.1076], ["Si", 0.8333, 0.8333, 0.1076], ["Si", 0.6667, 1.0, 0.1076], ["Si", 0.8333, 0.3333, 0.1076], ["Si", 0.0, 0.6667, 0.1076], ["Si", 0.0, 0.1667, 0.1076], ["C", 0.1667, 0.6667, 0.1211], ["C", 0.3333, 0.0, 0.1211], ["C", 0.1667, 0.1667, 0.1211], ["C", 0.3333, 0.5, 0.1211], ["C", 0.5, 0.8333, 0.1211], ["C", 0.5, 0.3333, 0.1211], ["C", 0.6667, 0.6667, 0.1211], ["C", 0.8333, 0.0, 0.1211], ["C", 0.6667, 0.1667, 0.1211], ["C", 0.8333, 0.5, 0.1211], ["C", 0.0, 0.8333, 0.1211], ["C", 0.0, 0.3333, 0.1211], ["Si", 0.1667, 0.6667, 0.1614], ["Si", 0.3333, 0.0, 0.1614], ["Si", 0.1667, 0.1667, 0.1614], ["Si", 0.3333, 0.5, 0.1614], ["Si", 0.5, 0.8333, 0.1614], ["Si", 0.5, 0.3333, 0.1614], ["Si", 0.6667, 0.6667, 0.1614], ["Si", 0.8333, 0.0, 0.1614], ["Si", 0.6667, 0.1667, 0.1614], ["Si", 0.8333, 0.5, 0.1614], ["Si", 0.0, 0.8333, 0.1614], ["Si", 0.0, 0.3333, 0.1614], ["C", 1.0, 0.5, 0.1748], ["C", 0.1667, 0.8333, 0.1748], ["C", 0.0, 0.0, 0.1748], ["C", 0.1667, 0.3333, 0.1748], ["C", 0.3333, 0.6667, 0.1748], ["C", 0.3333, 0.1667, 0.1748], ["C", 0.5, 0.5, 0.1748], ["C", 0.6667, 0.8333, 0.1748], ["C", 0.5, 1.0, 0.1748], ["C", 0.6667, 0.3333, 0.1748], ["C", 0.8333, 0.6667, 0.1748], ["C", 0.8333, 0.1667, 0.1748], ["Si", 1.0, 0.5, 0.2152], ["Si", 0.1667, 0.8333, 0.2152], ["Si", 0.0, 0.0, 0.2152], ["Si", 0.1667, 0.3333, 0.2152], ["Si", 0.3333, 0.6667, 0.2152], ["Si", 0.3333, 0.1667, 0.2152], ["Si", 0.5, 0.5, 0.2152], ["Si", 0.6667, 0.8333, 0.2152], ["Si", 0.5, 1.0, 0.2152], ["Si", 0.6667, 0.3333, 0.2152], ["Si", 0.8333, 0.6667, 0.2152], ["Si", 0.8333, 0.1667, 0.2152], ["C", 0.1667, 0.6667, 0.2287], ["C", 0.3333, 0.0, 0.2287], ["C", 0.1667, 0.1667, 0.2287], ["C", 0.3333, 0.5, 0.2287], ["C", 0.5, 0.8333, 0.2287], ["C", 0.5, 0.3333, 0.2287], ["C", 0.6667, 0.6667, 0.2287], ["C", 0.8333, 0.0, 0.2287], ["C", 0.6667, 0.1667, 0.2287], ["C", 0.8333, 0.5, 0.2287], ["C", 0.0, 0.8333, 0.2287], ["C", 0.0, 0.3333, 0.2287], ["H", 0.1667, 0.6667, 0.2516], ["H", 0.3333, 0.0, 0.2516], ["H", 0.1667, 0.1667, 0.2516], ["H", 0.3333, 0.5, 0.2516], ["H", 0.5, 0.8333, 0.2516], ["H", 0.5, 0.3333, 0.2516], ["H", 0.6667, 0.6667, 0.2516], ["H", 0.8333, 0.0, 0.2516], ["H", 0.6667, 0.1667, 0.2516], ["H", 0.8333, 0.5, 0.2516], ["H", 0.0, 0.8333, 0.2516], ["H", 0.0, 0.3333, 0.2516], ["Ca", 0.5498, 0.2374, 0.877], ["Si", 0.6291, 0.0298, 0.7056], ["O", 0.6288, 0.7874, 0.9668], ["Si", 0.9968, 0.166, 0.6326], ["O", 0.7772, 0.6671, 0.7811], ["O", 0.3371, 0.5055, 0.9265], ["O", 0.0179, 0.1792, 0.6662], ["O", 0.0749, 0.4363, 0.9174], ["Si", 0.4965, 0.5005, 0.6563], ["Si", 0.8355, 0.1854, 0.8535], ["O", 0.3826, 0.544, 0.6683], ["O", 0.477, 0.1471, 0.8003], ["O", 0.232, 0.6848, 0.8147], ["O", 0.6581, 0.6389, 0.6636], ["O", 0.5227, 0.8273, 0.8127], ["O", 0.6808, 0.8508, 0.6202], ["Ca", 0.8105, 0.8621, 0.935], ["O", 0.8542, 0.1693, 0.6203], ["O", 0.2224, 0.0493, 0.7635], ["O", 0.3865, 0.8285, 0.9104], ["Ca", 0.5954, 0.5503, 0.8181], ["O", 0.5389, 0.2442, 0.7475], ["O", 0.9763, 0.6154, 0.8426], ["Si", 0.4829, 0.6304, 0.947], ["Si", 0.8355, 0.5231, 0.9509], ["O", 0.8076, 0.9942, 0.7971], ["O", 0.1643, 0.2393, 0.9101], ["O", 0.4846, 0.3691, 0.8499], ["O", 0.7092, 0.0143, 0.8484], ["O", 0.5838, 0.6843, 0.9179], ["Si", 0.95, 0.1659, 0.7961], ["O", 0.8393, 0.6629, 0.622], ["Si", 0.0535, 0.1224, 0.8852], ["O", 0.3212, 0.1393, 0.62], ["Si", 0.162, 0.9983, 0.7318], ["Ca", 0.8006, 0.3218, 0.65], ["O", 0.6758, 0.3743, 0.9654], ["O", 0.9938, 0.8723, 0.7334], ["O", 0.7023, 0.2038, 0.6978], ["O", 0.2567, 0.924, 0.7196], ["O", 0.4675, 0.9262, 0.6899], ["Ca", 0.5414, 0.7981, 0.6554], ["O", 0.7726, 0.2813, 0.8653], ["O", 0.8378, 0.5285, 0.9179], ["O", 0.3772, 0.8665, 0.8559], ["O", 0.1526, 0.3282, 0.9636], ["Si", 0.3233, 0.9935, 0.6306], ["O", 0.8048, 0.1704, 0.9644], ["Ca", 0.9846, 0.6786, 0.7072], ["O", 0.9951, 0.6148, 0.785], ["Si", 0.5316, 0.2716, 0.9419], ["O", 0.0915, 0.1492, 0.7987], ["O", 0.1457, 0.3123, 0.6203], ["O", 0.1818, 0.8489, 0.6194], ["O", 0.1723, 0.84, 0.9633], ["Si", 0.078, 0.6914, 0.8155], ["O", 0.3353, 0.0386, 0.891], ["O", 0.1324, 0.7643, 0.8921], ["Ca", 0.1858, 0.5431, 0.6507], ["Si", 0.3776, 0.7435, 0.8344], ["Ca", 0.5711, 0.8416, 0.8871], ["O", 0.9687, 0.51, 0.9658], ["O", 0.1302, 0.1017, 0.8581], ["Si", 0.8284, 0.5542, 0.773], ["O", 0.8217, 0.5244, 0.6734], ["O", 0.3468, 0.6846, 0.621], ["O", 0.0039, 0.0274, 0.62], ["O", 0.0048, 0.9943, 0.9636], ["O", 0.5034, 0.3462, 0.916], ["O", 0.9192, 0.2443, 0.8229], ["O", 0.4722, 0.9969, 0.6211], ["O", 0.9778, 0.9637, 0.9006], ["O", 0.4359, 0.3655, 0.7853], ["Ca", 0.4363, 0.4749, 0.8857], ["O", 0.5251, 0.9922, 0.9664], ["Ca", 0.4135, 0.9906, 0.7645], ["Si", 0.6605, 0.0776, 0.9438], ["O", 0.9959, 0.4827, 0.6218], ["Ca", 0.9731, 0.8939, 0.7839], ["Ca", 0.2954, 0.1707, 0.8241], ["O", 0.1767, 0.1326, 0.7132], ["Si", 0.3057, 0.876, 0.8874], ["O", 0.4996, 0.5084, 0.9666], ["Ca", 0.2489, 0.1973, 0.6659], ["Ca", 0.1815, 0.013, 0.9315], ["Si", 0.3002, 0.8817, 0.6887], ["Ca", 0.2206, 0.2672, 0.7594], ["O", 0.4064, 0.6346, 0.8533], ["O", 0.3587, 0.664, 0.9655], ["O", 0.9481, 0.1853, 0.8767], ["Si", 0.8197, 0.6594, 0.6562], ["O", 0.9373, 0.8017, 0.673], ["O", 0.9644, 0.2416, 0.7656], ["O", 0.2999, 0.9974, 0.6652], ["O", 0.6043, 0.1807, 0.9284], ["O", 0.7353, 0.787, 0.8366], ["Si", 0.6945, 0.8997, 0.823], ["Ca", 0.9609, 0.4938, 0.8828], ["Ca", 0.0051, 0.8396, 0.8608], ["O", 0.8299, 0.5065, 0.7398], ["O", 0.8292, 0.6577, 0.9663], ["Ca", 0.6319, 0.3749, 0.7055], ["O", 0.7091, 0.4006, 0.7892], ["O", 0.6083, 0.0185, 0.7399], ["Si", 0.5348, 0.2893, 0.7804], ["O", 0.6546, 0.3229, 0.6207], ["O", 0.7105, 0.9543, 0.6913], ["O", 0.4748, 0.3581, 0.6729], ["O", 0.485, 0.4814, 0.6216], ["O", 0.1923, 0.715, 0.6831], ["Ca", 0.1905, 0.6736, 0.9352], ["Si", 0.1708, 0.3734, 0.9297], ["Ca", 0.775, 0.2573, 0.7489], ["O", 0.3886, 0.1827, 0.9634], ["O", 0.1131, 0.8591, 0.816], ["O", 0.7034, 0.9973, 0.921], ["Ca", 0.9195, 0.9749, 0.6951]]}, "definitions": "The barrier for holes is the channel's valence edge less the insulator's, and that for electrons is the insulator's conduction edge less the channel's. By our own rule, the glass's valence edge passes over one filled level for every 20 anions, which in oxides usually puts it 0.2 to 0.7 eV under the highest, and with nitrogen can put it further. Its conduction edge passes over up to as many empty levels that are spread over fewer than ten atoms.", "run_times": ["r²SCAN and HSE06 on the channel's crystal (8 atoms): 8 s on 16 vCPUs (Intel Xeon).", "melt, quench and vibrations of the glass with PET-MAD, 6 runs (115 atoms): 2,171 to 2,565 s each on 4 vCPUs (AMD EPYC).", "r²SCAN relaxation of the glass in the DFT code, 6 runs (115 atoms): 167 to 772 s each on 16 vCPUs (AMD EPYC, Intel Xeon).", "levels of the glass in the DFT code, once with HSE06 and twice with dielectric-dependent PBE0, 6 runs (115 atoms): 275 to 864 s each on 16 vCPUs (AMD EPYC, Intel Xeon).", "melt and quench of the insulator on the channel with PET-MAD, 10 runs (285 atoms): 817 to 3,492 s each on 16 vCPUs (AMD EPYC, Intel Xeon).", "r²SCAN relaxation of the stack in the DFT code, 10 runs (381 atoms): 195 to 561 s each on 16 vCPUs (AMD EPYC, Intel Xeon)."]}